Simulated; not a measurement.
{"formula": "SrMoO4", "space_group": "I4_1/a", "property": "point defect", "of": {"defect": "Mo vacancy"}, "method": {"name": "HSE06 supercell at one k-point, with the atoms held where r²SCAN left them after a search in PBEsol, and corrected for its size", "program": "VASP 6.6.1, with our DFT code for the band gap and the permittivities, and pydefect 0.10.1 for the correction", "known_error": "This sort of defect wasn't checked systematically, but donors' levels deeper than 0.1 eV were 0.3 eV from measured ones on average, and anion vacancies' 0.5 eV."}, "notes": ["Charges from +2 to −6 were calculated, in a supercell of 60 atoms whose images lie 10.4 Å apart. There, at one mean-value k-point, away from Γ, VASP relaxed 56 defect structures with PBEsol, and then, with r²SCAN, the best at each charge that the defect held. A relaxation stops, often at its first step in the second functional, once it is predicted to gain under 4 meV more in the first or 8 meV in the second, and that gain is counted. One that runs out of steps may have up to 50 meV left. The size correction (after Kumagai and Oba) uses a static permittivity of 7.9 to 9.9 by axis.", "The remaining notes are on the crystal's structure and ground state.", "In a wide-gap oxide of Ti, V, Nb, Ta, Mo or W, the gap in r²SCAN is typically 0 to 15% below the measured edge of absorption, by our tests."], "caution": "Some of these results are doubtful; see the notes after them.", "values": {"stable_charges": null, "transition_levels": null}, "structure": {"origin_choice": 2, "cell": {"a": 5.411, "c": 11.984}, "sites": [["Sr", "4a", 0, 0.25, 0.125], ["Mo", "4b", 0, 0.25, 0.625], ["O", "16f", 0.1379, 0.0137, 0.7065]], "relaxed_in": "r²SCAN", "starting_structure": "a measured one from the Crystallography Open Database"}, "ground_state": {"method": "r²SCAN", "program": "our DFT code", "energy_above_hull_meV_per_atom": 0, "magnetic_order": "none"}, "notes_on_the_results": {"notes": ["VASP then ran HSE06 on nine of the defect's structures and on the perfect cell, with the atoms held. Those are the states that were stable in r²SCAN or might become so, and the hybrid hasn't tested any other charge. The valence-band top is the perfect cell's highest level, moved by r²SCAN's step from its k-point to the true top, and the gap of 5.2 eV is HSE06's by our DFT code.", "Its levels in HSE06 aren't settled, since not every run finished soundly.", "Counting from the valence-band top, the study from r²SCAN's energies, in the same gap, has (+2/+1) at 1.28 eV; (+1/−1) at 3.12 eV; (−1/−3) at 3.73 eV; (−3/−6) at 4.30 eV. Not all of that study's levels are settled.", "These further numbers aren't settled. By HSE06's own states, at +2, +1, 0, −1, −2, −3, −4 and −6, (+2/+1) lies 1.39 eV above the valence-band top, (+1/0) lies 2.16 eV below the conduction-band bottom, (0/−1) lies 2.13 eV below the conduction-band bottom, (−1/−3) lies 1.39 eV below the conduction-band bottom and (−3/−6) lies 0.79 eV below the conduction-band bottom.", "The remaining notes are on the crystal's structure and ground state.", "Learned potentials relaxed some other structures of this formula and put them higher, and DFT didn't calculate them, so one may still be lower."]}, "run_times": {"this_property": ["Our DFT code, r²SCAN single point (12 atoms, 75 k-points): 3 s on 4 vCPUs (AMD EPYC).", "Our DFT code, HSE06 single point with band energies (12 atoms, 32 k-points, bands at 1 k-point): 15 s on 16 vCPUs (AMD EPYC).", "Our DFT code, r²SCAN single point with band energies (12 atoms, 128 k-points, bands at 4 k-points): 11 s on 4 vCPUs (AMD EPYC).", "Our DFT code, r²SCAN DFPT Γ-point phonons, permittivity and Born charges with their ground state (12 atoms, 75 k-points, further k-points of its own for the field's response): 11 s on 16 vCPUs (AMD EPYC).", "pydefect, finite-size charge corrections, 68 runs: 2 to 4 s each on 4 vCPUs, summing to 2.4 min.", "Its runs, timed or not, include those on the perfect crystal, and the semilocal search for the defect's structures."]}}